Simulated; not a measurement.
{"series": "TiBr4* + H* → TiBr3* + HBr* on Al₃Ti(110)", "what_changes": "the layer that covers the face", "about": "These values are gathered from the members' own records, and the series may have further members that aren't given here. A pair of members is compared in the methods that have both. The methods disagree on it if two put it in opposite orders, each by more than any stated margin, and it's otherwise too close to tell if one is within that margin. Signs are counted likewise. A percentage is null where the mean size is within the margin. Agreement between methods doesn't show that they're right.", "quantities": [{"quantity": "the top above the reactants, in eV", "methods_and_checks": ["Plane-wave PAW DFT. rev-vdW-DF2 made the structures and vibrations, from starts that learned potentials proposed, and r²SCAN+rVV10, optB88-vdW and RPBE are single points on those structures. optB88-vdW is close kin to rev-vdW-DF2, so their agreement shows little. RPBE has no dispersion, so it binds large fragments too weakly, to the slab and to each other. A star marks what is adsorbed. Energies are electronic, with no zero-point energy unless they say so. PET-MAD ran with D3 dispersion. A covered cell keeps its whole layer, and no barrier to getting through that is counted. Against 15 barriers of small molecules on Ru, Rh, Ir and NiAl, derived from measurements (three are those of functionals that match molecular beams, one of them RPBE), the mean absolute error was 0.41 eV (46% of the mean size) in rev-vdW-DF2, 0.50 (55%) in r²SCAN+rVV10, 0.35 (39%) in optB88-vdW and 0.16 (18%) in RPBE. On average rev-vdW-DF2 put the 7 from the gas 0.56 eV (77%) too low, the 5 splittings on the surface 0.29 eV (31%) too low and the 3 recombinations 0.28 eV (22%) too high. In rev-vdW-DF2, 29 differences between them of over 0.2 eV (0.87 on average) were 58% off, and 86% had the right sign. So rev-vdW-DF2 missed our pass mark (0.2 eV and 25%, with differences under 50% off and 85% right in sign). RPBE met it. Trends between faces are barely tested. No measured case had a halogen, a precursor or a large ligand, or was on Mo or a silicide. That check is of clean faces. Among spectators only two values were checked, water's binding among O on Ru and CO's barrier to burning among O on Rh (with 0.44 of a layer, against the measured 0.5), and the mean absolute error was 0.18 eV (20% of the mean size) in rev-vdW-DF2, 0.33 (37%) in r²SCAN+rVV10, 0.18 (21%) in optB88-vdW and 0.27 (30%) in RPBE. These are too few for a pass."], "members": [{"member": "none", "note": "On the lowest proposed path DFT couldn't converge this step's saddle, so the barrier is only an estimate, which may be too high or too low.", "rev-vdW-DF2": 1.67, "r²SCAN+rVV10": 1.72, "optB88-vdW": 1.69, "RPBE": 1.4}, {"member": "H*, 24 in the cell, or 17.1 a nm²", "note": "Its own record lists doubts. ", "rev-vdW-DF2": 2.48, "r²SCAN+rVV10": 2.94, "optB88-vdW": 2.44, "RPBE": 2.73}], "agreement": {"margin": 0.05, "all methods but RPBE": {"on_each_member's_sign": {"agree": 2, "disagree": 0}, "on_each_pair's_order": {"agree": 1, "disagree": 0}}, "all methods": {"on_each_member's_sign": {"agree": 2, "disagree": 0}, "on_each_pair's_order": {"agree": 1, "disagree": 0}}, "r²SCAN+rVV10 against rev-vdW-DF2": {"on_each_member's_sign": {"agree": 2, "disagree": 0}, "on_each_pair's_order": {"agree": 1, "disagree": 0}, "mean_difference": 0.255, "mean_absolute_difference_as_percent_of_the_mean_size": 12.3, "mean_absolute_difference_in_changes_between_members_as_percent_of_their_mean_size": 50.6}, "optB88-vdW against rev-vdW-DF2": {"on_each_member's_sign": {"agree": 2, "disagree": 0}, "on_each_pair's_order": {"agree": 1, "disagree": 0}, "mean_difference": -0.01, "mean_absolute_difference_as_percent_of_the_mean_size": 1.4, "mean_absolute_difference_in_changes_between_members_as_percent_of_their_mean_size": 7.4}, "RPBE against rev-vdW-DF2": {"on_each_member's_sign": {"agree": 2, "disagree": 0}, "on_each_pair's_order": {"agree": 1, "disagree": 0}, "mean_difference": -0.01, "mean_absolute_difference_as_percent_of_the_mean_size": 12.5, "mean_absolute_difference_in_changes_between_members_as_percent_of_their_mean_size": 64.2}}}]}